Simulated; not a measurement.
{"formula": "Sc8C3OSe3", "space_group": "R-3m", "property": "Bader charges", "method": {"name": "r²SCAN, with Bader's analysis of the density", "program": "our DFT code", "known_error": "In our tests on over 100 crystals, our DFT code's and VASP's mean charges of an element differed by 0.01 e in the median, and by about 0.3 e at most, in perchlorates, where our DFT code's match a calculation with all the electrons."}, "notes": ["Sites are numbered by element in the order of the structure's list, and are given only where an element's atoms differ by 0.05 e or more.", "A Bader charge is not an oxidation state: in a salt it's usually smaller, and in an alloy it also counts how the atoms share the space.", "Our own script averages the atoms' charges, and gives any maximum of the density on a bond between two like atoms of a non-metal or metalloid to those atoms.", "Electrons between the atoms, as in an electride, count as an atom's unless the density has a maximum there."], "values": {"mean_charges_e": {"Sc": 1.62, "C": -2.38, "O": -1.51, "Se": -1.44}, "charges_of_unlike_sites_e": {"Sc1": 1.71, "Sc2": 1.6}, "mean_basin_volumes_Å3": {"Sc": 11.5, "C": 19.9, "O": 14.7, "Se": 27.3}}, "structure": {"cell": {"a": 6.89, "c": 18.128}, "sites": [["Sc", "6c", 0, 0, 0.2325], ["Sc", "18h", 0.1616, 0.8384, 0.0997], ["C", "9d", 0.5, 0, 0.5], ["O", "3b", 0, 0, 0.5], ["Se", "9e", 0.5, 0, 0]], "relaxed_in": "r²SCAN", "starting_structure": "a calculated one from the Alexandria database"}, "ground_state": {"method": "r²SCAN", "program": "our DFT code", "energy_above_hull_meV_per_atom": 50, "magnetic_order": "none"}, "run_times": {"this_property": ["Our DFT code, r²SCAN single point with Bader charges (15 atoms, 7×7×7 k-mesh): 43 s on 4 vCPUs (AMD EPYC)."]}}